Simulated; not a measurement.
{"formula": "SnV3Cl8", "space_group": "R-3m", "property": "refractive index and optical absorption", "method": {"name": "r²SCAN+U+rVV10 by independent particles, moved to HSE06's gap, without excitons, local fields, phonons or spin–orbit coupling", "program": "dft", "known_error": "We have no test on magnets, and in our tests on 54 other crystals with direct gaps over 1.2 eV, it missed the refractive index measured below the gap by 3% on average."}, "notes": ["In a magnet one shift for all transitions is crude, and those within an ion's own shell, which colour many such crystals, are missing. Local fields would lower the index and the absorption most for light polarised perpendicular to its layers. In our tests on four layered semiconductors, that index less the one within the layers was 0.2 to 0.6 too high, so a large birefringence may be half the real one, and a small one many times too small or of the wrong sign.", "Spin–orbit coupling, which is left out, narrows the band gap by an estimated 0.06 eV, and may move the onsets by as much.", "The onsets share the error of HSE06's gap. In our tests on 44 magnetic insulators of 3d metals, HSE06 missed the measured gap, mostly an edge of absorption, by 0.7 eV on average, and was usually too wide.", "The remaining notes are on the crystal's structure and ground state.", "In our tests on five chlorides and bromides, the gap in r²SCAN with a U was up to 1.5 eV too narrow.", "r²SCAN+U+rVV10 can choose the wrong magnetic order, or give one to a crystal that really has none."], "caution": "The crystal's structure or ground state is in some doubt; see the notes after the results.", "values": {"refractive_index_at_long_wavelengths": 1.95, "electronic_permittivity": 3.79, "refractive_index_at_589_nm": 2.0, "refractive_index_at_589_nm_by_polarisation": {"across c": 2.03, "along c": 1.93}, "birefringence_at_long_wavelengths": 0.093, "birefringence_at_589_nm": 0.102, "abbe_number": 24, "onset_of_direct_absorption_at_1_per_μm_eV": 3.75, "onset_above_band_gap_eV": 0.37, "onset_of_direct_absorption_at_10_per_μm_eV": 4.34, "direct_absorption_at_589_nm_per_μm": 0, "efficiency_of_an_ideal_solar_cell_0.5_μm_thick_by_direct_absorption_percent": 0.9}, "structure": {"cell": {"a": 7.57, "c": 17.328}, "sites": [["Sn", "3a", 0, 0, 0], ["V", "9e", 0.5, 0, 0], ["Cl", "6c", 0, 0, 0.2562], ["Cl", "18h", 0.1502, 0.8498, 0.5858]], "relaxed_in": "r²SCAN+U+rVV10 (U = 1 eV on V)", "starting_structure": "a calculated one from the Alexandria database"}, "ground_state": {"method": "r²SCAN+U+rVV10", "program": "dft", "energy_above_hull_meV_per_atom": 64, "magnetic_order": "antiferromagnetic", "kind_of_order_is_decided_in_this_method": false}, "notes_on_the_results": {"notes": ["Every transition is moved up by 0.70 eV, which makes the least direct gap 3.38 eV, as in HSE06. That is also its band gap.", "The transition across r²SCAN+U+rVV10's least direct gap is weak: its Kane energy 2|p|²/m is 0.02 eV, as a mean over polarisations (0.00 across c and 0.05 along c). The first transition at that point whose mean Kane energy is 1 eV or more lies 1.81 eV higher.", "Direct absorption that is under 1 per μm, but can still matter in a thick piece, begins at the least direct gap of 3.38 eV.", "Some polarisation reaches 1 per μm at 3.42 eV, and at 3.77 eV all of them do, a spread of 0.35 eV. By axis, it is first reached at 3.77 eV across c and 3.42 eV along c. In between, the strongest absorption falls back to 0.59 per μm, at 3.65 eV.", "Up to 10 eV, the mean ε₂, smoothed by 0.1 eV, has peaks of 1.7 at 4.8 eV, 2.7 at 5.9 eV and 7.5 at 8.0 eV.", "The remaining notes are on the crystal's structure and ground state.", "The crystal's relaxation began in space group C2/m with 12 atoms in the primitive cell, and ended within 0.03 Å of the higher symmetry of space group R-3m.", "The magnetic order is undecided, since the lowest states are too close to rank with confidence.", "The gap depends on the order: in r²SCAN+U+rVV10 and on the same k-points, another state, with a net moment of 9.0 μB per formula unit, has a gap that is 0.24 eV narrower."]}, "run_times": {"this_property": ["HSE06 single point with band energies (24 atoms, 16 k-points, bands at 3 k-points, spin-polarised): 35 s on 16 vCPUs (AMD EPYC).", "r²SCAN+U+rVV10 single point with independent-particle optics (24 atoms, 98 k-points, 245 bands, k·p interpolation between the k-points, spin-polarised): 38 s on 16 vCPUs (AMD EPYC).", "r²SCAN+U+rVV10 single point with independent-particle optics (24 atoms, 98 k-points, 1 k-point for the optics, 77 empty bands, spin-polarised): 24 s on 16 vCPUs (AMD EPYC).", "Together these used 26 vCPU-minutes."]}}